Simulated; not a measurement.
{"formula": "Ce2Pt7Si4", "space_group": "Pnma", "property": "electric field gradients and quadrupole couplings", "method": {"name": "r²SCAN", "program": "dft", "known_error": "These runs use the DFT code's usual PAW data, as the ground state did."}, "notes": ["The gradients are for atoms at rest. Vzz is the tensor's principal value of largest size. A site's number counts its element's sites in the structure's order.", "Spin–orbit coupling is left out, which can move the gradients at and beside Ce and Pt. In our tests it moved some heavy elements' by next to nothing, and Bi's in Bi₂Se₃ by over half.", "The gradients are those of the magnetic state, whose order, uneven filling of the orbitals or slight distortion can give a site a gradient or an asymmetry that the structure's symmetry forbids. Where it makes a site's atoms differ, the largest is given.", "The remaining notes are on the crystal's structure and ground state.", "r²SCAN leaves the 4f electron of trivalent Ce at the Fermi level, which can make an insulator a metal. A partly filled 4f shell has several states in r²SCAN, and a calculation can end in one that is up to 0.1 eV per atom above the lowest.", "r²SCAN can give a metal moments that are too large, or that the real one lacks, and can choose the wrong order."], "caution": "Some of these results are doubtful; see the notes after them.", "structure": {"cell": {"a": 19.7, "b": 4.045, "c": 11.272}, "sites": [["Ce", "4c", 0.0294, 0.25, 0.2445], ["Ce", "4c", 0.2186, 0.25, 0.0207], ["Pt", "4c", 0.0333, 0.25, 0.566], ["Pt", "4c", 0.0412, 0.25, 0.9485], ["Pt", "4c", 0.1577, 0.25, 0.4408], ["Pt", "4c", 0.2149, 0.25, 0.6965], ["Pt", "4c", 0.3521, 0.25, 0.7387], ["Pt", "4c", 0.3645, 0.25, 0.3689], ["Pt", "4c", 0.3714, 0.25, 0.1202], ["Si", "4c", 0.0955, 0.25, 0.7517], ["Si", "4c", 0.2451, 0.25, 0.2998], ["Si", "4c", 0.4136, 0.25, 0.9254], ["Si", "4c", 0.415, 0.25, 0.5591]], "relaxed_in": "r²SCAN", "starting_structure": "a calculated one from the Materials Project"}, "values": {"sites": {"Ce1": {"Vzz_1e21_V_per_m2": null}, "Ce2": {"Vzz_1e21_V_per_m2": null}, "Pt1": {"Vzz_1e21_V_per_m2": -9.65, "asymmetry": 0.08, "Vzz_axis": "at 37° to its shortest bond (to Si)"}, "Pt2": {"Vzz_1e21_V_per_m2": -8.68, "asymmetry": 0.18, "Vzz_axis": "at 48° to its shortest bond (to Si)"}, "Pt3": {"Vzz_1e21_V_per_m2": -13.4, "asymmetry": 0.16, "Vzz_axis": "towards a neighbouring Si"}, "Pt4": {"Vzz_1e21_V_per_m2": 16.0, "asymmetry": 0.99}, "Pt5": {"Vzz_1e21_V_per_m2": 19.3, "asymmetry": 0.79, "Vzz_axis": "along b"}, "Pt6": {"Vzz_1e21_V_per_m2": -5.66, "asymmetry": 0.39, "Vzz_axis": "at 63° to its shortest bond (to Si)"}, "Pt7": {"Vzz_1e21_V_per_m2": 6.85, "asymmetry": 0.28, "Vzz_axis": "at 74° to its shortest bond (to Si)"}, "Si1": {"Vzz_1e21_V_per_m2": 1.42, "asymmetry": 0.73}, "Si2": {"Vzz_1e21_V_per_m2": -2.78, "asymmetry": 0.03}, "Si3": {"Vzz_1e21_V_per_m2": 2.19, "asymmetry": 0.9}, "Si4": {"Vzz_1e21_V_per_m2": -2.12, "asymmetry": 0.7}}}, "ground_state": {"method": "r²SCAN", "program": "dft", "energy_above_hull_meV_per_atom": 16, "magnetic_order": "antiferromagnetic", "kind_of_order_is_decided_in_this_method": false}, "notes_on_the_results": {"notes": ["In 10²¹ V/m², Vzz comes out as +2.93 (asymmetry 0.69) at Ce1 and +11.0 (asymmetry 0.28) at Ce2. That isn't given as a value, since the f shell may be partly filled, and this calculation can't be relied on for which of its orbitals are filled.", "At Pt6, a coarser mesh of k-points changes the gradient by 6%.", "By Löwdin's projections in the DFT code, Pt3's d orbitals hold 9.00 electrons, and dxy + dx²−y² − (dxz + dyz)/2 − dz² is +0.11, with z along the axis of Vzz; Pt4's d orbitals hold 8.96 electrons, and dxy + dx²−y² − (dxz + dyz)/2 − dz² is −0.16, with z along the axis of Vzz; Pt5's d orbitals hold 8.97 electrons, and dxy + dx²−y² − (dxz + dyz)/2 − dz² is −0.14, with z along the axis of Vzz. These counts move charge from anions to cations, so they compare only between sites with like neighbours, and to about 0.03 electron. A positive imbalance makes Vzz more positive, but uneven p orbitals, which aren't counted, often outweigh it.", "The gradient at Pt1, Pt2, Pt3, Pt4, Pt5, Pt6 and Pt7 is what is left of large parts that cancel.", "At Si1, Si2, Si3 and Si4, a coarser mesh of k-points may change the gradient by up to a quarter, or by 0.04 × 10²¹ V/m² where it is small.", "We haven't compared a gradient at Pt1, Pt2, Pt3, Pt4, Pt5, Pt6 and Pt7 with measurement, so the known error doesn't cover it.", "Where the asymmetry is near 1, Vzz's sign and axis say little.", "The remaining notes are on the crystal's structure and ground state.", "The magnetic order is undecided, since the lowest states are too close to rank with confidence."]}, "run_times": {"this_property": ["r²SCAN single point with electric field gradients (52 atoms, 120 k-points, spin-polarised): 18 min on 16 vCPUs (Intel Xeon).", "r²SCAN single point with electric field gradients on a coarser k-mesh as a check (52 atoms, 72 k-points, spin-polarised): 14 min on 16 vCPUs (Intel Xeon).", "r²SCAN single point (52 atoms, 108 k-points, spin-polarised): 62 min on 16 vCPUs (Intel Xeon).", "Together these used 25 vCPU-hours."]}}